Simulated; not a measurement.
{"formula": "Fe15Rh", "space_group": "Pm-3m", "property": "magnetic moments under pressure", "method": {"name": "r²SCAN, from cells of slightly less and more volume with the shape and atoms relaxed, at 0 K", "program": "dft", "known_error": "In our tests of r²SCAN on three strongly magnetic metals, the net moment's fall with pressure was within 12% of the measured one in two of them, but three times too small in YFe₂, and in 29 crystals whose d ln m/d ln V was 1 or more, another meta-GGA found no magnetic order in half, and typically differed by a factor of two in the rest."}, "notes": ["The remaining notes are on the crystal's structure and ground state.", "r²SCAN puts the magnetic metals Cr, Fe and Co too low in energy beside many of their compounds, so one that has been made can seem unstable, most of all where that element is among its competing phases.", "r²SCAN can give a metal moments that are too large, or that the real one lacks, and can choose the wrong order."], "caution": "The crystal's structure or ground state is in some doubt; see the notes after the results.", "structure": {"cell": {"a": 5.758}, "sites": [["Fe", "1a", 0, 0, 0], ["Fe", "3c", 0, 0.5, 0.5], ["Fe", "3d", 0.5, 0, 0], ["Fe", "8g", 0.2473, 0.2473, 0.2473], ["Rh", "1b", 0.5, 0.5, 0.5]], "relaxed_in": "r²SCAN", "starting_structure": "a guess, made by putting other elements into another crystal's structure, and relaxing or resizing it with learned potentials"}, "values": {"log_moment_slope_with_log_volume": 0.45, "hydrostatic_bulk_modulus_GPa": 192}, "ground_state": {"method": "r²SCAN", "program": "dft", "energy_above_hull_meV_per_atom": 3, "magnetic_order": "ferromagnetic"}, "notes_on_the_results": {"notes": ["With 2% less and more volume (steps of 0.02 in ln V), and the shape and atoms relaxed, in the same magnetic order, the pressure changes by +3.97 and −3.71 GPa, which is a bulk modulus of 192 GPa.", "The integral of the spin density's size, which is 2.88 μB per atom, changes by −0.95% when squeezed and by +0.85% when stretched, so d ln m/d ln V is 0.45. The net moment changes by −0.265 and +0.218 μB per formula unit.", "The remaining notes are on the crystal's structure and ground state.", "The ground state leaves out spin–orbit coupling, which is strong on Rh, and can change or remove the moments, and with them the order and any gap."]}, "run_times": {"this_property": ["r²SCAN relaxation in a fixed cell, 3 runs (16 atoms, 500 k-points, spin-polarised, 3 steps): 17 to 28 s each on 16 vCPUs, summing to 67 s."]}}